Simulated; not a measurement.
{"formula": "Ag4Sb3Te8", "space_group": "C2/m", "property": "orbital make-up of the electronic states", "method": {"name": "r²SCAN+rVV10, with Löwdin's projections of the states", "program": "our DFT code", "known_error": "In our tests on 61 crystals, our DFT code and VASP agreed within 0.05 eV on a centre and 1 point on a share nine times in ten, but another choice of orbitals often changes a share by 10 to 60% of itself, and typically moves a centre by 0.1 eV, or by 0.3 for an early metal's d and 0.7 for a metal's p."}, "notes": ["Our DFT code projects the states on free atoms' orbitals, made orthogonal by Löwdin's method, and our own script averages over energy, so counts and shares are approximate.", "A shell's centre is the mean energy of the middle 80% of its filled states, over all its element's atoms, and its marks are the means around their 10% and 90% points. Its count includes its share of the bonds, so a formally empty shell has one too.", "Energies are from the Fermi level, and states are counted down to −12 eV, or −17 for Sb 5s, Sb 5p, Te 5s and Te 5p. A shell may have gaps between its marks, so its centre is a mean and needn't be a level. Weight in a distant band can pull a mark far out, and the centre too.", "Densities of states are of both spins, and are converged to about 5%, except beside narrow peaks and in dips. Those at the Fermi level are averaged over about 0.1 eV, so beside a steep edge they take in its tail.", "The rest of the states lies in shells that aren't named, such as most elements' outer s, or in no orbital, as between the atoms. Most metals' empty p shells aren't projected on, so their neighbours' counts and shares take in part of that weight.", "These states are calculated without spin–orbit coupling, which would split Sb 5p and Te 5p."], "structure": {"cell": {"a": 11.889, "b": 11.808, "c": 8.459, "beta": 134.47}, "sites": [["Ag", "2a", 0, 0, 0], ["Ag", "2c", 0, 0, 0.5], ["Ag", "4e", 0.25, 0.25, 0], ["Sb", "2d", 0, 0.5, 0.5], ["Sb", "4f", 0.25, 0.25, 0.5], ["Te", "4g", 0, 0.2324, 0], ["Te", "4h", 0, 0.2438, 0.5], ["Te", "4i", 0.227, 0, 0.9935], ["Te", "4i", 0.2961, 0, 0.5981]], "relaxed_in": "r²SCAN+rVV10", "starting_structure": "a calculated one from the Alexandria database"}, "values": {"filled_shells": {"Ag 4d": {"electrons_per_atom": 9.8, "centre_eV": -4.38, "lower_mark_eV": -5.3, "upper_mark_eV": -3.2}, "Sb 5s": {"electrons_per_atom": 1.9, "centre_eV": -9.19, "lower_mark_eV": -12.7, "upper_mark_eV": -2.7}, "Sb 5p": {"electrons_per_atom": 2.8, "centre_eV": null, "lower_mark_eV": null, "upper_mark_eV": -1.0}, "Te 5s": {"electrons_per_atom": 1.9, "centre_eV": -11.24, "lower_mark_eV": -12.6, "upper_mark_eV": -6.5}, "Te 5p": {"electrons_per_atom": 4.4, "centre_eV": -2.77, "lower_mark_eV": -5.7, "upper_mark_eV": -0.6}}, "states_at_the_fermi_level_per_eV_per_atom": 0.4, "mean_states_per_eV_per_atom_in_ranges_from_the_fermi_level": {"−1.5 to 0 eV": 0.62, "−0.3 to 0 eV": 0.47, "0 to 0.3 eV": 0.34, "0 to 1.5 eV": 0.34}, "shares_at_the_fermi_level_percent": {"Te 5p": 66, "Sb 5p": 14, "Ag 4d": 10, "Sb 5s": 4, "Te 5s": 2, "the rest": 5}, "states_at_the_fermi_level_per_eV_per_atom_of_its_element": {"Ag 4d": 0.14, "Sb 5s": 0.083, "Sb 5p": 0.28, "Te 5s": 0.017, "Te 5p": 0.5}}, "ground_state": {"method": "r²SCAN+rVV10", "program": "our DFT code", "energy_above_hull_meV_per_atom": 69, "magnetic_order": "none"}, "notes_on_the_results": {"notes": ["Part of Sb 5p lies far down, among the s bands, which pull its lower mark down to −9.9 eV, and can pull its centre too, which comes out at −4.02 eV, so neither is given as a value.", "Within 1.5 eV of the Fermi level the density of states, per eV and atom and averaged over about 0.1 eV, is highest (0.75) at −1.20 eV. Within 1.5 eV of the Fermi level it is lowest (0.23) at +1.10 eV."]}, "run_times": {"this_property": ["Our DFT code, r²SCAN+rVV10 single point with density of states (15 atoms, 6×6×6 k-mesh, 11×11×11 k-mesh for the density of states): 3.5 min on 16 vCPUs (Intel Xeon)."]}}